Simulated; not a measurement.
{"formula": "LaPd2Ga2", "space_group": "P4/nmm", "property": "electric field gradients and quadrupole couplings", "method": {"name": "r²SCAN", "program": "our DFT code", "known_error": "In our tests on 74 crystals, 83 quadrupole couplings of various elements lay typically 10% from the measured ones, and within 25% four times in five, though small ones can be far off."}, "notes": ["The gradients are for atoms at rest. Vzz is the tensor's principal value of largest size. A coupling is the size of eQVzz/h, for the isotope's tabulated quadrupole moment Q (Stone, IAEA, INDC(NDS)-0833, 2021). A site's number counts its element's sites in the structure's order."], "caution": "Some of these results are doubtful; see the notes after them.", "values": {"sites": {"La": {"Vzz_1e21_V_per_m2": 2.34, "asymmetry": 0.0, "isotope": "139La", "quadrupole_coupling_size_MHz": 11.7, "highest_NQR_line_MHz": 2.5}, "Pd1": {"Vzz_1e21_V_per_m2": 7.38, "asymmetry": 0.0, "isotope": "105Pd", "quadrupole_coupling_size_MHz": 118, "highest_NQR_line_MHz": 35.4}, "Pd2": {"Vzz_1e21_V_per_m2": -1.2, "asymmetry": 0.0, "isotope": "105Pd", "quadrupole_coupling_size_MHz": 19.2, "highest_NQR_line_MHz": 5.75}, "Ga1": {"Vzz_1e21_V_per_m2": -2.3, "asymmetry": 0.0, "Vzz_axis": "along c", "isotope": "69Ga", "quadrupole_coupling_size_MHz": 9.51, "highest_NQR_line_MHz": 4.75}, "Ga2": {"Vzz_1e21_V_per_m2": -2.26, "asymmetry": 0.0, "Vzz_axis": "along c (towards a neighbouring Pd)", "isotope": "69Ga", "quadrupole_coupling_size_MHz": 9.33, "highest_NQR_line_MHz": 4.67}}}, "structure": {"origin_choice": 2, "cell": {"a": 4.426, "c": 10.008}, "sites": [["La", "2c", 0.25, 0.25, 0.2508], ["Pd", "2a", 0.75, 0.25, 0], ["Pd", "2c", 0.25, 0.25, 0.6284], ["Ga", "2b", 0.75, 0.25, 0.5], ["Ga", "2c", 0.25, 0.25, 0.8779]], "relaxed_in": "r²SCAN", "starting_structure": "a calculated one from the Materials Project"}, "ground_state": {"method": "r²SCAN", "program": "our DFT code", "energy_above_hull_meV_per_atom": 0, "magnetic_order": "none"}, "notes_on_the_results": {"notes": ["By Löwdin's projections, Ga1's p orbital along the axis of Vzz holds 0.78 electrons, and the two across it 0.71 each on average; Ga2's p orbital along the axis of Vzz holds 0.79 electrons, and the two across it 0.75 each on average. These counts move charge from anions to cations, so they compare only between sites with like neighbours, and to about 0.03 electron. In our tests an imbalance of under 0.2 electron followed the gradient poorly.", "The gradient at Pd1 and Pd2 is what is left of large parts that cancel. In our repeats of gradients over 0.3 × 10²¹ V/m² that passed our other checks, our DFT code's and VASP's sizes differed by over a quarter at 3 of 36 sites of Pd and 12 of 55 of Pt.", "At La, Pd1 and Pd2, a coarser mesh of k-points may change the gradient by up to a quarter, or by 0.04 × 10²¹ V/m² where it is small.", "The remaining notes are on the crystal's structure and ground state.", "Learned potentials relaxed some other structures of this formula and put them higher, and DFT didn't calculate them, so one may still be lower."]}, "run_times": {"this_property": ["Our DFT code, r²SCAN single point with electric field gradients (10 atoms, 2,028 k-points): 18 s on 16 vCPUs (AMD EPYC).", "Our DFT code, r²SCAN single point with electric field gradients (10 atoms, 968 k-points): 26 s on 4 vCPUs (AMD EPYC).", "Our DFT code, r²SCAN single point (10 atoms, 432 k-points): 24 s on 4 vCPUs (AMD EPYC).", "Together these used 8.1 vCPU-minutes."]}}